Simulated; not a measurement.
{"formula": "La6SiP2Se3", "space_group": "C2/m", "property": "orbital make-up of the electronic states", "method": {"name": "r²SCAN+rVV10, with Löwdin's projections of the states", "program": "our DFT code", "known_error": "In our tests on 61 crystals, our DFT code and VASP agreed within 0.05 eV on a centre and 1 point on a share nine times in ten, but another choice of orbitals often changes a share by 10 to 60% of itself, and typically moves a centre by 0.1 eV, or by 0.3 for an early metal's d and 0.7 for a metal's p."}, "notes": ["Our DFT code projects the states on free atoms' orbitals, made orthogonal by Löwdin's method, and our own script averages over energy, so counts and shares are approximate.", "A shell's centre is the mean energy of the middle 80% of its filled states, over all its element's atoms, and its marks are the means around their 10% and 90% points. Its count includes its share of the bonds, so a formally empty shell has one too.", "Energies are from the Fermi level, and states are counted down to −12 eV, or −17 for La 5d, Si 3p, P 3p and Se 4p. A shell may have gaps between its marks, so its centre is a mean and needn't be a level. Weight in a distant band can pull a mark far out, and the centre too.", "Densities of states are of both spins, and are converged to about 5%, except beside narrow peaks and in dips. Those at the Fermi level are averaged over about 0.1 eV, so beside a steep edge they take in its tail.", "The rest of the states lies in shells that aren't named, such as most elements' outer s, or in no orbital, as between the atoms. Most metals' empty p shells aren't projected on, so their neighbours' counts and shares take in part of that weight.", "The d shell of La is wide enough to take in part of the neighbours' states, so its weight in the filled states and at the Fermi level can be too high.", "The f shell of La is empty in the free atom, so its count is mixed in from other states, and its weight in the filled states and at the Fermi level depends much on the projection.", "These states are calculated without spin–orbit coupling, which would split Se 4p."], "values": {"filled_shells": {"La 5d": {"electrons_per_atom": 2.0, "centre_eV": null, "lower_mark_eV": null, "upper_mark_eV": -0.6}, "La 4f": {"electrons_per_atom": 0.2, "centre_eV": -2.22, "lower_mark_eV": -4.5, "upper_mark_eV": -0.3}, "Si 3p": {"electrons_per_atom": 3.0, "centre_eV": -1.26, "lower_mark_eV": -1.9, "upper_mark_eV": -0.9}, "P 3p": {"electrons_per_atom": 3.8, "centre_eV": -2.52, "lower_mark_eV": -3.3, "upper_mark_eV": -2.2}, "Se 4p": {"electrons_per_atom": 4.5, "centre_eV": -3.99, "lower_mark_eV": -4.6, "upper_mark_eV": -3.1}}, "states_at_the_fermi_level_per_eV_per_atom": 0.34, "mean_states_per_eV_per_atom_in_ranges_from_the_fermi_level": {"−1.5 to 0 eV": 0.42, "−0.3 to 0 eV": 0.29, "0 to 0.3 eV": 0.37, "0 to 1.5 eV": 0.65}, "shares_at_the_fermi_level_percent": {"La 5d": 74, "La 4f": 11, "Se 4p": 4, "Si 3p": 4, "P 3p": 3, "the rest": 4}, "states_at_the_fermi_level_per_eV_per_atom_of_its_element": {"La 5d": 0.5, "La 4f": 0.072, "Si 3p": 0.15, "P 3p": 0.058, "Se 4p": 0.057}}, "structure": {"cell": {"a": 18.854, "b": 4.302, "c": 8.662, "beta": 103.8}, "sites": [["La", "4i", 0.1639, 0, 0.0916], ["La", "4i", 0.17, 0, 0.5745], ["La", "4i", 0.4969, 0, 0.7557], ["Si", "2a", 0, 0, 0], ["P", "4i", 0.3321, 0, 0.6646], ["Se", "2c", 0, 0, 0.5], ["Se", "4i", 0.333, 0, 0.168]], "relaxed_in": "r²SCAN+rVV10", "starting_structure": "a calculated one from the Alexandria database"}, "ground_state": {"method": "r²SCAN+rVV10", "program": "our DFT code", "energy_above_hull_meV_per_atom": 7, "magnetic_order": "none"}, "notes_on_the_results": {"notes": ["Part of La 5d lies far down, among the s bands, which pull its lower mark down to −8.1 eV, and can pull its centre too, which comes out at −2.87 eV, so neither is given as a value.", "Within 1.5 eV of the Fermi level the density of states, per eV and atom and averaged over about 0.1 eV, is highest (1.18) at the upper end of that range. Within 1.5 eV of the Fermi level it is lowest (0.11) at −0.70 eV."]}, "run_times": {"this_property": ["Our DFT code, r²SCAN+rVV10 single point with density of states (12 atoms, 405 k-points, 2,048-point k-mesh for the density of states): 1.9 min on 16 vCPUs (AMD EPYC)."]}}